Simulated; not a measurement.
{"formula": "LiGd2RuO6", "space_group": "P2_1/c", "property": "Bader charges", "method": {"name": "r²SCAN, with Bader's analysis of the density", "program": "our DFT code", "known_error": "In our tests on over 100 crystals, our DFT code's and VASP's mean charges of an element differed by 0.01 e in the median, and by about 0.3 e at most, in perchlorates, where our DFT code's match a calculation with all the electrons."}, "notes": ["A Bader charge is not an oxidation state: in a salt it's usually smaller, and in an alloy it also counts how the atoms share the space.", "Our own script averages the atoms' charges, and gives any maximum of the density on a bond between two like atoms of a non-metal or metalloid to those atoms.", "The remaining notes are on the crystal's structure and ground state.", "r²SCAN can choose the wrong magnetic order, or give one to a crystal that really has none."], "caution": "The crystal's structure or ground state is in some doubt; see the notes after the results.", "structure": {"cell": {"a": 5.321, "b": 5.72, "c": 9.21, "beta": 124.69}, "sites": [["Li", "2a", 0, 0, 0], ["Gd", "4e", 0.2296, 0.0769, 0.7488], ["Ru", "2d", 0.5, 0, 0.5], ["O", "4e", 0.1478, 0.1812, 0.4488], ["O", "4e", 0.2668, 0.7083, 0.442], ["O", "4e", 0.3646, 0.0365, 0.2555]], "relaxed_in": "r²SCAN", "starting_structure": "a calculated one from the Materials Project"}, "values": {"mean_charges_e": {"Li": 0.9, "Gd": 2.18, "Ru": 2.06, "O": -1.22}, "mean_basin_volumes_Å3": {"Li": 2.9, "Gd": 13.9, "Ru": 9.5, "O": 12.5}}, "ground_state": {"method": "r²SCAN", "program": "our DFT code", "energy_above_hull_meV_per_atom": 0, "magnetic_order": "antiferromagnetic"}, "notes_on_the_results": {"notes": ["The remaining notes are on the crystal's structure and ground state.", "Without a U, the gap in r²SCAN of a compound with moments on an open d shell can be several times too narrow.", "The ground state leaves out spin–orbit coupling, which is strong on Ru, and can change or remove the moments, and with them the order and any gap."]}, "run_times": {"this_property": ["Our DFT code, r²SCAN single point with Bader charges (40 atoms, 96 k-points, spin-polarised): 3.0 min on 16 vCPUs (Intel Xeon)."]}}